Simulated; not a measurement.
{"formula": "AlZr4S8", "space_group": "F-43m", "property": "band gap", "method": {"name": "HSE06, without phonons or spin–orbit coupling", "program": "dft", "known_error": "In our tests HSE06 left no gap in two magnets that are measured to have one of about 1 eV or more."}, "notes": ["The calculation keeps the crystal's symmetry, so it could miss a gap that needs orbitals or charges to order, or atoms to pair."], "caution": "The crystal's structure or ground state is in some doubt; see the notes after the results.", "values": {"band_gap_eV": 0.0, "sizes_of_the_largest_moments_within_atomic_spheres_μB": {"Zr": 0.2}}, "structure": {"cell": {"a": 10.411}, "sites": [["Al", "4a", 0, 0, 0], ["Zr", "16e", 0.3844, 0.3844, 0.3844], ["S", "16e", 0.1267, 0.1267, 0.1267], ["S", "16e", 0.6261, 0.6261, 0.6261]], "relaxed_in": "r²SCAN", "starting_structure": "a guess, made by putting other elements into a structure that a learned potential had relaxed, and scaling its cell"}, "ground_state": {"method": "r²SCAN", "program": "dft", "energy_above_hull_meV_per_atom": 42, "band_gap_eV": 0.0, "magnetic_order": "antiferromagnetic", "kind_of_order_is_decided_in_this_method": false}, "notes_on_the_results": {"notes": ["The remaining notes are on the crystal's structure and ground state.", "The magnetic order is undecided, since the lowest states are too close to rank with confidence. Only some starts reach its moments, and DFT often gives such a metal moments that the real one lacks, so this one's may not be real."]}, "run_times": {"this_property": ["HSE06 single point with band energies (26 atoms, 32 k-points, bands at 5 k-points, spin-polarised): 84 s on 32 vCPUs (AMD EPYC)."]}}